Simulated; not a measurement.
{"formula": "AlSnBrCl4", "space_group": "C2/m", "property": "orbital make-up of the electronic states", "method": {"name": "r²SCAN+rVV10, with Löwdin's projections of the states", "program": "our DFT code", "known_error": "In our tests on 61 crystals, our DFT code and VASP agreed within 0.05 eV on a centre and 1 point on a share nine times in ten, but another choice of orbitals often changes a share by 10 to 60% of itself, and typically moves a centre by 0.1 eV, or by 0.3 for an early metal's d and 0.7 for a metal's p."}, "notes": ["Our DFT code projects the states on free atoms' orbitals, made orthogonal by Löwdin's method, and our own script averages over energy, so counts and shares are approximate.", "A shell's centre is the mean energy of the middle 80% of its filled states, over all its element's atoms, and its marks are the means around their 10% and 90% points. Its count includes its share of the bonds, so a formally empty shell has one too.", "Energies are from the valence-band top, and states are counted down to −17 eV. A shell may have gaps between its marks, so its centre is a mean and needn't be a level. Weight in a distant band can pull a mark far out, and the centre too.", "The shares of the highest filled and the lowest empty state are means over any states that are degenerate with them. Those within 0.3 eV can differ, since a flatter band nearby can outweigh that state.", "The rest of the states lies in shells that aren't named, such as most elements' outer s, or in no orbital, as between the atoms.", "These states are calculated without spin–orbit coupling, which would split Br 4p and Sn 5p.", "The remaining notes are on the crystal's structure and ground state.", "The gap of a halide in r²SCAN+rVV10 is typically 25 to 35% too narrow, by our tests."], "structure": {"cell": {"a": 11.639, "b": 9.03, "c": 9.526, "beta": 114.49}, "sites": [["Al", "4i", 0.1404, 0, 0.3371], ["Sn", "4i", 0.4381, 0, 0.7635], ["Br", "4i", 0.3317, 0, 0.9689], ["Cl", "4i", 0.1589, 0, 0.571], ["Cl", "4i", 0.3286, 0, 0.3531], ["Cl", "8j", 0.0284, 0.1843, 0.2075]], "relaxed_in": "r²SCAN+rVV10", "starting_structure": "a calculated one from the Alexandria database"}, "values": {"filled_shells": {"Al 3p": {"electrons_per_atom": 1.4, "centre_eV": null, "lower_mark_eV": null, "upper_mark_eV": -2.8}, "Sn 5s": {"electrons_per_atom": 1.9, "centre_eV": -4.47, "lower_mark_eV": -7.2, "upper_mark_eV": -0.3}, "Sn 5p": {"electrons_per_atom": 1.4, "centre_eV": null, "lower_mark_eV": null, "upper_mark_eV": -0.9}, "Br 4p": {"electrons_per_atom": 5.3, "centre_eV": -1.72, "lower_mark_eV": -4.1, "upper_mark_eV": -0.7}, "Cl 3p": {"electrons_per_atom": 5.5, "centre_eV": -2.62, "lower_mark_eV": -4.6, "upper_mark_eV": -1.5}}, "shares_within_0.3_eV_of_the_valence_band_top_percent": {"Br 4p": 34, "Sn 5s": 28, "Cl 3p": 28, "Sn 5p": 9, "the rest": 1}, "shares_within_0.3_eV_of_the_conduction_band_bottom_percent": {"Sn 5p": 70, "Cl 3p": 6, "Br 4p": 4, "Al 3p": 3, "the rest": 17}, "shares_of_the_highest_filled_state_percent": {"Cl 3p": 32, "Br 4p": 30, "Sn 5s": 28, "Sn 5p": 8, "the rest": 1}, "shares_of_the_lowest_empty_state_percent": {"Sn 5p": 73, "Cl 3p": 6, "Al 3p": 4, "the rest": 17}}, "ground_state": {"method": "r²SCAN+rVV10", "program": "our DFT code", "energy_above_hull_meV_per_atom": 44, "magnetic_order": "none"}, "notes_on_the_results": {"notes": ["Part of Al 3p lies far down, among the s bands, which pull its lower mark down to −15.0 eV, and can pull its centre too, which comes out at −8.35 eV, so neither is given as a value.", "Part of Sn 5p lies far down, among the s bands, which pull its lower mark down to −14.4 eV, and can pull its centre too, which comes out at −4.12 eV, so neither is given as a value."]}, "run_times": {"this_property": ["Our DFT code, r²SCAN+rVV10 single point with density of states (14 atoms, 48 k-points, 448-point k-mesh for the density of states): 18 s on 16 vCPUs (AMD EPYC)."]}}